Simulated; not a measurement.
{"formula": "RhP2", "space_group": "P2_1/c", "property": "point defect", "of": {"defect": "As on P's site", "site": ["P", "4e", 0.3398, 0.6198, 0.1335]}, "method": {"name": "HSE06 supercell at one k-point, with the atoms held where r²SCAN left them after a search in PBEsol, and corrected for its size", "program": "VASP 6.6.1, with our DFT code for the band gap and the permittivities, and pydefect 0.10.1 for the correction", "known_error": "This sort of defect wasn't checked systematically, but donors' levels deeper than 0.1 eV were 0.3 eV from measured ones on average, and anion vacancies' 0.5 eV."}, "notes": ["VASP then ran HSE06 on one of the defect's structures and on the perfect cell, with the atoms held. Those are the states that were stable in r²SCAN or might become so, and the hybrid hasn't tested any other charge. The valence-band top is the perfect cell's highest level, moved by r²SCAN's step from its k-point to the true top, and the gap of 0.8 eV is HSE06's by our DFT code.", "An electron that might trap itself beside it wasn't sought. Only the nearest neighbours are listed, so longer bonds may be left out."], "caution": "The crystal's structure or ground state is in some doubt; see the notes after the results.", "values": {"host_band_gap_eV": 0.82, "stable_charges": [0], "transition_levels": []}, "structure": {"cell": {"a": 5.766, "b": 5.81, "c": 5.858, "beta": 112.47}, "sites": [["Rh", "4e", 0.2278, 0.0016, 0.2105], ["P", "4e", 0.1656, 0.1226, 0.813], ["P", "4e", 0.3398, 0.6198, 0.1335]], "relaxed_in": "r²SCAN", "starting_structure": "a calculated one from the Materials Project"}, "ground_state": {"method": "r²SCAN", "program": "our DFT code", "energy_above_hull_meV_per_atom": 0, "magnetic_order": "none"}, "notes_on_the_results": {"notes": ["Charges from +2 to −2 were calculated, in a supercell of 72 atoms whose images lie 10.9 Å apart. There, at one mean-value k-point, away from Γ, VASP relaxed 14 defect structures with PBEsol, and then, with r²SCAN, the best at each charge that the defect held. A relaxation stops, often at its first step in the second functional, once it is predicted to gain under 4 meV more in the first or 8 meV in the second, and that gain is counted. One that runs out of steps may have up to 50 meV left. The size correction (after Kumagai and Oba) uses a static permittivity of 24 to 27 by axis. Of two sites it is on the one that is lowest at a charge of 0, by 0.17 eV in PBEsol. Its other charges were started only there, and on another site its levels may differ.", "The defect is neutral at every Fermi level, with no level found in the gap. No positive state was found to be stable in the gap. No negative state was found to be stable in the gap.", "Counting from the valence-band top, the study from r²SCAN's energies, in the same gap, has no level in the gap.", "At a charge of 0, it has 1 P at 2.30 Å and 3 Rh at 2.45 to 2.47 Å, where P had 1 P at 2.22 Å and 3 Rh at 2.41 Å.", "The remaining notes are on the crystal's structure and ground state.", "In r²SCAN, a gap as narrow as this crystal's is often half the real one, or less."]}, "run_times": {"this_property": ["Our DFT code, r²SCAN single point (12 atoms, 48 k-points): 8 s on 4 vCPUs (AMD EPYC).", "Our DFT code, HSE06 single point with band energies (12 atoms, 90 k-points, bands at 7 k-points): 2.0 min on 16 vCPUs (AMD EPYC).", "Our DFT code, r²SCAN single point with band energies (12 atoms, 5×5×5 k-mesh, bands at 4 k-points): 10 s on 4 vCPUs (AMD EPYC).", "Our DFT code, r²SCAN DFPT Γ-point phonons, permittivity and Born charges with their ground state (12 atoms, 128 k-points, 520-point k-mesh for the density and further k-points of its own for the field's response): 2.2 min on 16 vCPUs (AMD EPYC).", "pydefect, finite-size charge corrections, 12 runs: 2 to 3 s each on 4 vCPUs (AMD EPYC), summing to 32 s.", "Its runs, timed or not, include those on the perfect crystal, and the semilocal search for the defect's structures."]}}